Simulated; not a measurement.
{"formula": "RbBeTiSe3", "space_group": "P2_1/m", "property": "magnetic ground state among collinear orders", "method": {"name": "r²SCAN+rVV10", "program": "dft", "known_error": "On metals with no moment on V to Ni or in an f shell in our tests, it told rightly whether a magnet has a net moment or is an antiferromagnet in 4 of 7, gave moments to 7 of 18 that have no magnetic order, and made weak magnets' moments several times too large. Its competing phases and elements may have used any of our builds. Put on one zero, their energies agreed within 0.13 meV per atom in nine of ten, but about one magnetic run in fifty ended in another state."}, "notes": ["The moments are spins alone, and a site's is that within a sphere whose radius is about 0.4 of its atom's shortest bond.", "A label such as Se2 counts that element's sites, in the structure's order.", "The polarisation is averaged over about 0.1 eV.", "r²SCAN+rVV10 can give a metal moments that are too large, or that the real one lacks, and can choose the wrong order."], "caution": "Some of these results are doubtful; see the notes after them.", "values": {"magnetic_order": "ferromagnetic", "kind_of_order_is_decided_in_this_method": false, "net_moment_μB_per_formula_unit": 1.0, "magnetisation_T": 0.08, "site_moments_μB": {"Ti": 0.81, "Se2": -0.04}, "spin_polarisation_at_fermi_level_percent": 100, "whole_band_gap_of_the_insulating_spin_eV": 1.46, "list_of_orders": [{"order": "parallel spins", "energy_meV_per_magnetic_atom": 0}, {"order": "spins opposed in none of the Ti–Ti pairs at 3.32 Å, none at 7.60 Å and all at 7.89 Å", "energy_meV_per_magnetic_atom": 0.5}, {"order": "spins opposed in none of the Ti–Ti pairs at 3.32 Å, all at 7.60 Å and all at 7.89 Å", "energy_meV_per_magnetic_atom": 1.3}, {"order": "spins opposed in none of the Ti–Ti pairs at 3.32 Å, all at 7.60 Å and none at 7.89 Å", "energy_meV_per_magnetic_atom": 1.4}, {"order": "spins opposed in all of the Ti–Ti pairs at 3.32 Å, all at 7.60 Å and all at 7.89 Å (0.5 μB on Ti)", "energy_meV_per_magnetic_atom": 158}]}, "structure": {"cell": {"a": 9.122, "b": 3.729, "c": 9.365, "beta": 113.92}, "sites": [["Rb", "2e", 0.2049, 0.25, 0.2415], ["Be", "2e", 0.0823, 0.25, 0.6045], ["Ti", "2e", 0.6477, 0.25, 0.1239], ["Se", "2e", 0.1399, 0.25, 0.8565], ["Se", "2e", 0.5232, 0.25, 0.8293], ["Se", "2e", 0.8121, 0.25, 0.4569]], "relaxed_in": "r²SCAN+rVV10", "starting_structure": "a calculated one from the Alexandria database"}, "ground_state": {"method": "r²SCAN+rVV10", "program": "dft", "energy_above_hull_meV_per_atom": 8}, "notes_on_the_results": {"notes": ["By their coarse meshes of k-points, the list's energies can be several meV off.", "The magnetic order is undecided, since the lowest states are too close to rank with confidence. One of them has opposed spins and no net moment, and the values are for another.", "This is the lowest state found from 13 collinear starts. The list's distances and energies, per Ti, are from rougher runs with fewer k-points, on the structure relaxed from parallel spins. With the full k-points, and relaxed only where that promised a gain, the best other state lies 0.3 meV per Ti higher. The list leaves out further states, from +45 up.", "It is a half-metal, with its gap in the minority spin.", "The ground state's bands, in r²SCAN+rVV10, touch or overlap only slightly, and that functional can close a real gap."]}}